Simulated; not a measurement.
{"formula": "K2Ca(TeO3)2", "space_group": "R-3m", "property": "effective masses", "method": {"name": "r²SCAN without spin–orbit coupling or phonons, as the bare bands' conductivity masses, averaged over each edge's carriers at 300 K", "program": "The DFT code and BoltzTraP2 26.3.1", "known_error": "We have no test on bands as narrow as its holes', whose masses depend strongly on the functional, and whose real carriers often hop as small polarons, while in our tests the electrons' masses of 12 semiconductors were 8% off HSE06's."}, "notes": ["A carrier's mass is the harmonic mean over directions.", "The distance to the next band is the least at one k-point, among the states within 0.1 eV of the edge.", "Coordinates of k are in the reciprocal axes of the conventional cell.", "The remaining notes are on the crystal's structure and ground state.", "The gap in r²SCAN is typically 20 to 30% too narrow, by our tests."], "values": {"electron_mass_mₑ": 2.0, "electron_masses_by_direction_mₑ": {"in the ab plane": 1.4, "along c": 20}, "electron_density_of_states_mass_mₑ": 7.1, "effective_density_of_conduction_states_at_300_K_per_cm3": 4.7e+20, "conduction_bottom_at": "near k = (0.32, 0.31, 0.05)", "distance_to_the_next_conduction_band_eV": 0.49, "hole_mass_mₑ": 5.5, "hole_masses_by_direction_mₑ": {"in the ab plane": 5.9, "along c": 5.0}, "hole_density_of_states_mass_mₑ": 12, "effective_density_of_valence_states_at_300_K_per_cm3": 1e+21, "valence_top_at": "zone-boundary point k = (0, 0.5, 1)", "distance_to_the_next_valence_band_eV": 0.21}, "structure": {"cell": {"a": 6.043, "c": 19.194}, "sites": [["K", "6c", 0, 0, 0.1874], ["Ca", "3a", 0, 0, 0], ["Te", "6c", 0, 0, 0.3718], ["O", "18h", 0.1609, 0.8391, 0.587]], "relaxed_in": "r²SCAN", "starting_structure": "a calculated one, made by putting other elements into a structure from the Materials Project or the Crystallography Open Database and relaxing it with the learned potential PET-OMat"}, "ground_state": {"method": "r²SCAN", "program": "dft", "energy_above_hull_meV_per_atom": 32, "magnetic_order": "none"}, "run_times": {"this_property": ["r²SCAN single point with band energies, 3 runs (11 atoms, 4×4×4 k-mesh): from 8 s (bands at 1 k-point) to 16 s (bands at 32 k-points) on 4 vCPUs (Intel Xeon), summing to 36 s.", "r²SCAN single point with band energies, 4 runs (11 atoms, 4×4×4 k-mesh): from 8 s (bands at 258 k-points) to 13 s (bands at 320 k-points) on 16 vCPUs (Intel Xeon), summing to 42 s.", "BoltzTraP2, band interpolation and Boltzmann transport (11 atoms, 5 bands, 471 irreducible k-points): 17 s on 4 vCPUs (AMD EPYC).", "Together these used 15 vCPU-minutes."]}}